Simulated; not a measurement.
{"formula": "Ti6FeGe2", "space_group": "P-62m", "property": "relaxed structure and formation energy", "method": {"name": "r²SCAN", "program": "dft", "known_error": "On magnetic metals in our tests, it missed measured formation enthalpies by 0.08 eV per atom and volumes by 2% on average. Its competing phases and elements may have used any of our builds. Put on one zero, their energies agreed within 0.13 meV per atom in nine of ten, but about one magnetic run in fifty ended in another state."}, "notes": ["The hull is built from a list of measured and predicted phases of these elements, in the same method. Most of those were relaxed by a learned potential and then loosely by DFT, which in a few left the potential's cell as it was.", "In our tests the cohesive energies of 22 transition metals missed by 0.4 eV per atom on average, and a compound carries its elements' errors in proportion.", "The states at the Fermi level are averaged over about 0.1 eV.", "A label such as Ti1 counts that element's sites, in the structure's order.", "The formation energy is relative to ω-Ti (lower in r²SCAN than its usual form), ferromagnetic bcc Fe and diamond Ge.", "Our list of phases has no other structure of this formula, so none was compared.", "r²SCAN puts the magnetic metals Cr, Fe and Co too low in energy beside many of their compounds, so one that has been made can seem unstable, most of all where that element is among its competing phases. In our tests, the formation energies of CoSb, Co₂P, Zr₂Co, HfCo₂, FeGe, FeSi and Cr₃Si lay about 0.1 to 0.2 eV per atom above measured ones, but those of Pt's alloys with Cr or Fe (CrPt₃, FePt, FePt₃ and Fe₃Pt) lay about as far below."], "caution": "Some of these results are doubtful; see the notes after them.", "structure": {"cell": {"a": 7.203, "c": 3.13}, "sites": [["Ti", "3f", 0.4001, 0, 0], ["Ti", "3g", 0.7497, 0, 0.5], ["Fe", "1a", 0, 0, 0], ["Ge", "2d", "1/3", "2/3", 0.5]], "relaxed_in": "r²SCAN", "before_relaxation": {"source": "a guess, made by putting other elements into a known structure and scaling its cell", "space_group": "P-62m", "cell": {"a": 7.313, "c": 3.135}, "sites": [["Ti", "3f", 0.3785, 0, 0], ["Ti", "3g", 0.763, 0, 0.5], ["Fe", "1a", 0, 0, 0], ["Ge", "2d", "1/3", "2/3", 0.5]]}}, "values": {"formation_energy_eV_per_atom": -0.451, "energy_above_hull_meV_per_atom": 47, "cohesive_energy_eV_per_atom": 4.95, "band_gap_eV": 0.0, "states_at_fermi_level_per_eV_per_atom": 0.77, "unenhanced_sommerfeld_coefficient_mJ_per_K2_per_mol_of_atoms": 1.81, "density_g_per_cm3": 5.77, "volume_Å3_per_atom": 15.63, "magnetic_order": "antiferromagnetic", "kind_of_order_is_decided_in_this_method": true, "net_moment_μB_per_formula_unit": 0.0, "dimensions_of_bonding": 3, "is_polar": false, "nearest_neighbours_Å": {"Ti–Fe": 2.39, "Ti–Ge": 2.7}, "neighbours": {"Ti1": "4 Ge at 2.70 Å, 1 Fe at 2.88 Å and 8 Ti (2 at 2.96, 4 at 2.97 and 2 at 3.13 Å)", "Ti2": "2 Fe at 2.39 Å (82° apart), 2 Ge at 2.75 Å and 10 Ti at 2.96 to 3.13 Å", "Fe": "9 Ti (6 at 2.39 and 3 at 2.88 Å)", "Ge": "9 Ti (6 at 2.70 and 3 at 2.75 Å) and 2 Ge at 3.13 Å"}, "shortest_distances_of_other_pairs_Å": {"Fe–Fe": 3.13}, "lowest_mixture_of_other_formulas": [{"formula": "Ti2Ge", "space_group": "P-62m", "share_of_atoms": 0.667, "formation_energy_eV_per_atom": -0.67, "structure_is_from": "Alexandria"}, {"formula": "TiFe", "space_group": "Pm-3m", "share_of_atoms": 0.222, "formation_energy_eV_per_atom": -0.228, "structure_is_from": "the Materials Project"}, {"formula": "Ti", "share_of_atoms": 0.111}], "energy_above_that_mixture_meV_per_atom": 47}, "notes_on_the_results": {"notes": ["DFT reaches this structure both by itself and after a learned potential has taken the relaxation's first steps. No distortion of lower symmetry was looked for, except any that an order of spins or orbitals brings, so the crystal may be unstable against one.", "DFT often gives a metal weak moments that the real one lacks, so this one's may not be real."]}, "run_times": {"relaxation_and_ground_state": ["The learned potential PET-OMat, first guess at the structure, which DFT may not use (9 atoms): 8 s on 4 vCPUs (AMD EPYC).", "r²SCAN single point, 11 runs: from 9 s (9 atoms, 275 k-points, light settings) to 94 s (18 atoms, 150 k-points, spin-polarised, light settings) on 4 vCPUs (AMD EPYC), summing to 6.5 min.", "r²SCAN single point, 7 runs (spin-polarised): from 19 s (18 atoms, 216 k-points, light settings) to 87 s (18 atoms, 512 k-points) on 16 vCPUs (AMD EPYC), summing to 4.8 min.", "r²SCAN relaxation, 4 runs (spin-polarised): from 19 s (9 atoms, 275 k-points, 7 steps) to 96 s (18 atoms, 165 k-points, 7 steps) on 16 vCPUs (AMD EPYC), summing to 3.8 min.", "r²SCAN relaxation (9 atoms, 144 k-points, spin-polarised, 7 steps): 81 s on 4 vCPUs (AMD EPYC).", "r²SCAN single point, 2 runs (36 atoms, spin-polarised, light settings): 2.0 min (75 k-points) and 12 min (144 k-points) on 16 vCPUs (AMD EPYC).", "r²SCAN single point, 5 runs (spin-polarised, light settings): from 74 s (9 atoms, 275 k-points) to 4.6 min (18 atoms, 150 k-points) on 4 vCPUs (AMD EPYC), summing to 10 min.", "r²SCAN single point with band energies (18 atoms, 512 k-points, bands at 153 k-points, spin-polarised): 2.5 min on 16 vCPUs (AMD EPYC).", "Together these used 7.8 vCPU-hours."]}}